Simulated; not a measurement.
{"formula": "CuCo2(AsO4)2", "space_group": "P-1", "property": "relaxed structure and formation energy", "method": {"name": "r²SCAN+U (U = 2.3 eV on Co)", "program": "dft", "known_error": "On oxides and halides with a U in our tests, it missed measured formation enthalpies by 0.03 eV per atom and volumes by 1% on average. Its competing phases and elements may have used any of our builds. Put on one zero, their energies agreed within 0.13 meV per atom in nine of ten, but about one magnetic run in fifty ended in another state."}, "notes": ["The hull is built from a list of measured and predicted phases of these elements, in the same method. Most of those were relaxed by a learned potential and then loosely by DFT, which in a few left the potential's cell as it was.", "The energies of the metals with a U, and of O₂, F₂ and Cl₂, each have a shift that is fitted to measured formation enthalpies.", "A label such as O1 counts that element's sites, in the structure's order.", "The formation energy is relative to fcc Cu, Co's fitted energy, black As (not its usual form) and O₂'s fitted energy.", "Our list of phases has no other structure of this formula, so none was compared.", "r²SCAN binds monovalent Cu in oxides too weakly against divalent Cu and the metal, by about 0.1 eV for each Cu atom in our test against measurement. So it makes Cu₂O unstable against CuO and Cu, though the real one is stable.", "Its gap is called direct or indirect in the zone of the magnetic cell, which is twice as large as the crystal's primitive cell and folds its bands.", "r²SCAN+U can choose the wrong magnetic order, or give one to a crystal that really has none."], "caution": "Some of these results are doubtful; see the notes after them.", "values": {"formation_energy_eV_per_atom": -1.356, "energy_above_hull_meV_per_atom": 0, "band_gap_eV": 1.46, "gap_is_direct": false, "least_direct_gap_eV": 1.62, "density_g_per_cm3": 4.87, "volume_Å3_per_atom": 12.04, "magnetic_order": "antiferromagnetic", "kind_of_order_is_decided_in_this_method": true, "net_moment_μB_per_formula_unit": 0.0, "dimensions_of_bonding": 3, "is_polar": false, "nearest_neighbours_Å": {"As–O": 1.67, "Cu–O": 1.9, "Co–O": 2.0}, "neighbours": {"Cu": "4 O (2 at 1.90 and 2 at 2.00 Å) [CuO₄ square]", "Co": "5 O at 2.00 to 2.14 Å [distorted CoO₅ trigonal bipyramid]", "As": "4 O (1 at 1.67, 1 at 1.70 and 2 at 1.71 Å) [AsO₄ tetrahedron]", "O1": "1 As at 1.67 Å and 1 Co at 2.00 Å (As–O–Co 117°)", "O2 and O3": "1 As at 1.71 Å, 1 Cu at 1.90 to 2.00 Å and 1 Co at 2.09 to 2.14 Å", "O4": "1 As at 1.70 Å and 2 Co at 2.03 Å"}, "shortest_distances_of_other_pairs_Å": {"Co–Co": 3.08, "Cu–Co": 3.41}, "lowest_mixture_of_other_formulas": [{"formula": "Co3(AsO4)2", "space_group": "P2_1/c", "share_of_atoms": 0.667, "formation_energy_eV_per_atom": -1.437, "structure_is_from": "the Materials Project"}, {"formula": "Cu3(AsO4)2", "space_group": "P2_1/c", "share_of_atoms": 0.333, "formation_energy_eV_per_atom": -1.168, "structure_is_from": "the Materials Project"}], "energy_above_that_mixture_meV_per_atom": -8}, "structure": {"cell": {"a": 5.038, "b": 5.325, "c": 6.673, "alpha": 70.48, "beta": 86.47, "gamma": 68.42}, "sites": [["Cu", "1a", 0, 0, 0], ["Co", "2i", 0.2774, 0.2358, 0.3226], ["As", "2i", 0.3655, 0.3575, 0.7837], ["O", "2i", 0.1402, 0.6907, 0.6595], ["O", "2i", 0.2336, 0.2054, 0.0147], ["O", "2i", 0.3108, 0.6323, 0.1629], ["O", "2i", 0.405, 0.1521, 0.6281]], "relaxed_in": "r²SCAN+U (U = 2.3 eV on Co)", "before_relaxation": {"source": "a calculated one from the Open Quantum Materials Database", "space_group": "P-1", "cell": {"a": 5.02, "b": 5.349, "c": 6.517, "alpha": 68.87, "beta": 84.58, "gamma": 68.7}, "sites": [["Cu", "1a", 0, 0, 0], ["Co", "2i", 0.2632, 0.2289, 0.3316], ["As", "2i", 0.3688, 0.3563, 0.7801], ["O", "2i", 0.1522, 0.6919, 0.6317], ["O", "2i", 0.2221, 0.2116, 0.0252], ["O", "2i", 0.3033, 0.634, 0.1682], ["O", "2i", 0.3877, 0.1311, 0.6407]]}}, "notes_on_the_results": {"notes": ["DFT reaches this structure both by itself and after a learned potential has taken the relaxation's first steps. No distortion of lower symmetry was looked for, except any that an order of spins or orbitals brings, so the crystal may be unstable against one.", "Through its 4 O, Cu shares corners with 4 Co and 4 As. Through its 5 O, Co shares an edge with 1 Co, and corners with 2 Cu and 5 As. Through its 4 O, As shares corners with 2 Cu and 5 Co.", "Occupations of the d shells' natural orbitals, out of 1 for each spin, with U = 2.3 eV on Co: Co, majority 1.00 × 2, 0.99 × 3 and minority 1.00, 0.99, 0.11, 0.08, 0.05.", "The electrons with a U may settle in several states, and this is the lowest that a search found in this cell.", "The crystal has moments on Cu, which has no U, and in our tests on such compounds the gap in r²SCAN+U was typically a third of HSE06's."]}, "run_times": {"relaxation_and_ground_state": ["The learned potential PET-OMat, first guess at the structure, which DFT may not use (13 atoms): 15 s on 4 vCPUs (AMD EPYC).", "r²SCAN+U single point, 27 runs (spin-polarised): from 8 s (26 atoms, 24 k-points, light settings) to 37 s (26 atoms, 160 k-points) on 16 vCPUs (AMD EPYC), summing to 6.9 min.", "r²SCAN+U single point, 10 runs (13 atoms): from 10 s (75 k-points, light settings) to 33 s (75 k-points, spin-polarised, light settings) on 4 vCPUs (AMD EPYC), summing to 4.1 min.", "r²SCAN+U search for the lowest filling of the orbitals, 3 runs (spin-polarised, light settings): from 26 s (26 atoms, 9 k-points) to 1.9 min (13 atoms, 18 k-points) on 4 vCPUs (AMD EPYC), summing to 4.0 min.", "r²SCAN+U relaxation, 4 runs (spin-polarised): from 17 s (13 atoms, 48 k-points, 7 steps) to 24 s (26 atoms, 32 k-points, 5 steps) on 16 vCPUs (AMD EPYC), summing to 83 s.", "r²SCAN+U single point with band energies, 2 runs (26 atoms, 160 k-points, spin-polarised): 36 s (bands at 22 k-points) and 66 s (bands at 130 k-points) on 16 vCPUs (AMD EPYC).", "Together these used 3.2 vCPU-hours."]}}